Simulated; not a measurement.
{"formula": "BaYCuS3", "space_group": "P2_1/m", "property": "orbital make-up of the electronic states", "method": {"name": "r²SCAN, with Löwdin's projections of the states", "program": "our DFT code", "known_error": "In our tests on 61 crystals, our DFT code and VASP agreed within 0.05 eV on a centre and 1 point on a share nine times in ten, but another choice of orbitals often changes a share by 10 to 60% of itself, and typically moves a centre by 0.1 eV, or by 0.3 for an early metal's d and 0.7 for a metal's p."}, "notes": ["Our DFT code projects the states on free atoms' orbitals, made orthogonal by Löwdin's method, and our own script averages over energy, so counts and shares are approximate.", "A shell's centre is the mean energy of the middle 80% of its filled states, over all its element's atoms, and its marks are the means around their 10% and 90% points. Its count includes its share of the bonds, so a formally empty shell has one too.", "Energies are from the valence-band top, and states are counted down to −12 eV, or −17 for Ba 5p, Y 4d and S 3p. A shell may have gaps between its marks, so its centre is a mean and needn't be a level. Weight in a distant band can pull a mark far out, and the centre too.", "The shares of the highest filled and the lowest empty state are means over any states that are degenerate with them. Those within 0.3 eV can differ, since a flatter band nearby can outweigh that state.", "The rest of the states lies in shells that aren't named, such as most elements' outer s, or in no orbital, as between the atoms. Most metals' empty p shells aren't projected on, so their neighbours' counts and shares take in part of that weight.", "The empty d shell of Ba is projected on for the shares, and not for the counts.", "The d shells of Ba and Y are wide enough to take in part of the neighbours' states, so their weight in the filled states can be too high.", "These states are calculated without spin–orbit coupling, which would split Ba 5p.", "The remaining notes are on the crystal's structure and ground state.", "r²SCAN puts Cu's and Ag's filled d levels too high, so such a compound's gap is typically 0.6 to 1.1 eV too narrow, and can close."], "values": {"filled_shells": {"Ba 5p": {"electrons_per_atom": 6.0, "centre_eV": -13.16, "lower_mark_eV": -14.0, "upper_mark_eV": -12.2}, "Y 4d": {"electrons_per_atom": 1.8, "centre_eV": null, "lower_mark_eV": null, "upper_mark_eV": -1.6}, "Cu 3d": {"electrons_per_atom": 9.7, "centre_eV": -1.94, "lower_mark_eV": -3.7, "upper_mark_eV": -0.7}, "S 3p": {"electrons_per_atom": 5.0, "centre_eV": -3.12, "lower_mark_eV": -4.6, "upper_mark_eV": -1.2}}, "shares_within_0.3_eV_of_the_valence_band_top_percent": {"Cu 3d": 49, "S 3p": 43, "Ba 5d": 3, "Y 4d": 3, "the rest": 3}, "shares_within_0.3_eV_of_the_conduction_band_bottom_percent": {"Y 4d": 49, "Ba 5d": 36, "S 3p": 7, "Cu 3d": 2, "the rest": 6}, "shares_of_the_highest_filled_state_percent": {"Cu 3d": 48, "S 3p": 46, "Ba 5d": 3, "Y 4d": 2, "the rest": 1}, "shares_of_the_lowest_empty_state_percent": {"Y 4d": 47, "Ba 5d": 35, "S 3p": 7, "Cu 3d": 4, "the rest": 7}}, "structure": {"cell": {"a": 8.549, "b": 3.998, "c": 8.855, "beta": 105.57}, "sites": [["Ba", "2e", 0.1936, 0.25, 0.2427], ["Y", "2e", 0.6731, 0.25, 0.1632], ["Cu", "2e", 0.083, 0.25, 0.5925], ["S", "2e", 0.1141, 0.25, 0.8621], ["S", "2e", 0.5502, 0.25, 0.8381], ["S", "2e", 0.7966, 0.25, 0.4774]], "relaxed_in": "r²SCAN", "starting_structure": "a calculated one from the Open Quantum Materials Database"}, "ground_state": {"method": "r²SCAN", "program": "our DFT code", "energy_above_hull_meV_per_atom": 35, "magnetic_order": "none"}, "notes_on_the_results": {"notes": ["Part of Y 4d lies far down, among the s bands, which pull its lower mark down to −12.6 eV, and can pull its centre too, which comes out at −4.22 eV, so neither is given as a value.", "The highest energy at which Ba 5p holds most of the states is −12.89 eV, with no empty range between that and the next filled states.", "The remaining notes are on the crystal's structure and ground state.", "The crystal lies 35 meV per atom above another structure of this formula, one from the Materials Project in space group Cmcm."]}, "run_times": {"this_property": ["Our DFT code, r²SCAN single point with density of states, 2 runs (12 atoms, 128 k-points, 686-point k-mesh for the density of states): 32 to 34 s each on 16 vCPUs (AMD EPYC).", "Of these, the runs added for the analysis of the shells (methods run: r²SCAN) used 9.1 vCPU-minutes.", "Of these, the runs added for the analysis of the band edges (methods run: r²SCAN) used 8.5 vCPU-minutes.", "A calculation may also rest on runs that weren't added for it."]}}